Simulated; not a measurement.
{"formula": "Sc6AgGa2", "space_group": "P4_2/mnm", "property": "Bader charges", "method": {"name": "r²SCAN, with Bader's analysis of the density", "program": "our DFT code", "known_error": "In our tests on over 100 crystals, our DFT code's and VASP's mean charges of an element differed by 0.01 e in the median, and by about 0.3 e at most, in perchlorates, where our DFT code's match a calculation with all the electrons."}, "notes": ["Sites are numbered by element in the order of the structure's list, and are given only where an element's atoms differ by 0.05 e or more.", "A Bader charge is not an oxidation state: in a salt it's usually smaller, and in an alloy it also counts how the atoms share the space.", "Our own script averages the atoms' charges, and gives any maximum of the density on a bond between two like atoms of a non-metal or metalloid to those atoms.", "Electrons between the atoms, as in an electride, count as an atom's unless the density has a maximum there."], "caution": "The crystal's structure or ground state is in some doubt; see the notes after the results.", "structure": {"cell": {"a": 9.089, "c": 4.597}, "sites": [["Sc", "4f", 0.3715, 0.3715, 0], ["Sc", "8i", 0.0231, 0.319, 0], ["Ag", "2a", 0, 0, 0], ["Ga", "4g", 0.2952, 0.7048, 0]], "relaxed_in": "r²SCAN", "starting_structure": "a calculated one from the Alexandria database"}, "values": {"mean_charges_e": {"Sc": 1.05, "Ag": -1.71, "Ga": -2.18}, "charges_of_unlike_sites_e": {"Sc1": 1.15, "Sc2": 1.0}, "mean_basin_volumes_Å3": {"Sc": 15.7, "Ag": 28.1, "Ga": 32.9}, "electrons_outside_the_atoms_per_formula_unit": 0.24}, "ground_state": {"method": "r²SCAN", "program": "our DFT code", "energy_above_hull_meV_per_atom": 101, "magnetic_order": "antiferromagnetic", "kind_of_order_is_decided_in_this_method": false}, "notes_on_the_results": {"notes": ["The density has maxima away from the nuclei, whose 0.24 electrons per formula unit belong to no atom.", "The remaining notes are on the crystal's structure and ground state.", "The magnetic order is undecided, since the lowest states are too close to rank with confidence. DFT often gives a metal weak moments that the real one lacks, so this one's may not be real.", "In its magnetic order, a distortion shifts atoms by up to 0.02 Å, which is averaged out in the structure that is given."]}, "run_times": {"this_property": ["Our DFT code, r²SCAN single point with Bader charges (36 atoms, 128 k-points, spin-polarised): 3.8 min on 16 vCPUs (Intel Xeon)."]}}